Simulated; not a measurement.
{"formula": "La2Cu2In3", "space_group": "C2/m", "property": "relaxed structure and formation energy", "method": {"name": "r²SCAN", "program": "dft", "known_error": "On alloys and other crystals with few anions or none in our tests, it missed measured formation enthalpies by 0.05 eV per atom and volumes by 1.5% on average. Its competing phases and elements may have used any of our builds. Put on one zero, their energies agreed within 0.13 meV per atom in nine of ten, but about one magnetic run in fifty ended in another state."}, "notes": ["The hull is built from a list of measured and predicted phases of these elements, in the same method. Most of those were relaxed by a learned potential and then loosely by DFT, which in a few left the potential's cell as it was.", "In our tests the cohesive energies of 22 transition metals missed by 0.4 eV per atom on average, and a compound carries its elements' errors in proportion.", "The states at the Fermi level are averaged over about 0.1 eV.", "A label such as In1 counts that element's sites, in the structure's order.", "The formation energy is relative to double hcp La, fcc Cu and tetragonal In.", "Our list of phases has no other structure of this formula, so none was compared."], "values": {"formation_energy_eV_per_atom": -0.417, "energy_above_hull_meV_per_atom": 87, "cohesive_energy_eV_per_atom": 3.68, "band_gap_eV": 0.0, "states_at_fermi_level_per_eV_per_atom": 0.52, "unenhanced_sommerfeld_coefficient_mJ_per_K2_per_mol_of_atoms": 1.23, "density_g_per_cm3": 7.49, "volume_Å3_per_atom": 23.74, "magnetic_order": "none", "dimensions_of_bonding": 3, "is_polar": false, "nearest_neighbours_Å": {"Cu–In": 2.64, "La–Cu": 3.11}, "neighbours": {"La": "4 Cu (1 at 3.11, 1 at 3.21 and 2 at 3.22 Å), 8 In at 3.46 to 3.68 Å and 3 La (2 at 3.82 and 1 at 3.92 Å)", "Cu": "5 In (1 at 2.64, 2 at 2.74 and 2 at 2.96 Å), 4 La (1 at 3.11, 1 at 3.21 and 2 at 3.22 Å) and 1 Cu at 3.22 Å", "In1": "4 Cu at 2.74 Å, 2 In at 3.02 Å and 6 La (4 at 3.50 and 2 at 3.57 Å) [icosahedron]", "In2": "3 Cu (1 at 2.64 and 2 at 2.96 Å), 3 In (1 at 3.02 and 2 at 3.08 Å) and 5 La (2 at 3.46, 2 at 3.48 and 1 at 3.68 Å) [1 more In at 3.61 Å]"}, "lowest_mixture_of_other_formulas": [{"formula": "La3In5", "space_group": "Cmcm", "share_of_atoms": 0.571, "formation_energy_eV_per_atom": -0.686, "structure_is_by_analogy": true}, {"formula": "LaCu5In", "space_group": "Pnnm", "share_of_atoms": 0.4, "formation_energy_eV_per_atom": -0.233, "structure_is_from": "the Materials Project"}, {"formula": "LaIn", "space_group": "I4/mmm", "share_of_atoms": 0.029, "formation_energy_eV_per_atom": -0.66, "structure_is_from": "our own calculations"}], "energy_above_that_mixture_meV_per_atom": 87}, "structure": {"cell": {"a": 11.069, "b": 4.428, "c": 7.726, "beta": 118.65}, "sites": [["La", "4i", 0.3669, 0, 0.2175], ["Cu", "4i", 0.3515, 0, 0.8053], ["In", "2a", 0, 0, 0], ["In", "4i", 0.141, 0, 0.4446]], "relaxed_in": "r²SCAN", "before_relaxation": {"source": "a calculated one from the Alexandria database", "space_group": "C2/m", "cell": {"a": 10.953, "b": 4.472, "c": 7.802, "beta": 117.71}, "sites": [["La", "4i", 0.3665, 0, 0.2164], ["Cu", "4i", 0.3487, 0, 0.8054], ["In", "2a", 0, 0, 0], ["In", "4i", 0.1381, 0, 0.4449]]}}, "notes_on_the_results": {"notes": ["DFT reaches this structure both by itself and after a learned potential has taken the relaxation's first steps. No distortion of lower symmetry was looked for, except any that an order of spins or orbitals brings, so the crystal may be unstable against one.", "No lower state came from starting with parallel or opposed spins."]}, "run_times": {"relaxation_and_ground_state": ["The learned potential PET-MAD, first guess at the structure, which DFT may not use (7 atoms): 17 s on 4 vCPUs (AMD EPYC).", "r²SCAN single point, 11 runs (7 atoms): from 9 s (192 k-points, light settings) to 27 s (192 k-points, spin-polarised, light settings) on 4 vCPUs, summing to 3.0 min.", "r²SCAN single point, 4 runs (14 atoms, spin-polarised, light settings): from 14 s (120 k-points) to 28 s (96 k-points) on 16 vCPUs (AMD EPYC), summing to 80 s.", "r²SCAN relaxation, 2 runs (7 atoms, 240 k-points): 7 s (2 steps) and 19 s (9 steps) on 16 vCPUs (AMD EPYC).", "r²SCAN relaxation (7 atoms, 100 k-points, 4 steps): 15 s on 4 vCPUs (Intel Xeon).", "r²SCAN single point with band energies (7 atoms, 288 k-points, bands at 378 k-points): 11 s on 16 vCPUs (AMD EPYC).", "Together these used 45 vCPU-minutes."]}}